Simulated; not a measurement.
{"formula": "Mn4AuGaN2", "space_group": "P-6m2", "property": "magnetocrystalline anisotropy and orbital moments", "method": {"name": "r²SCAN with spin–orbit coupling, in the projected form, by second variation, summed by tetrahedra, without the spins' canting", "program": "dft", "known_error": "On 20 ferromagnetic metals in our tests, given their measured structures and orders, it had the measured easy direction for 16 and the anisotropy constant within a factor of two for 10, but another order can reverse its sign. r²SCAN has no unique form for spins that can tilt. On 60 random magnets with small cells, in the DFT code but with smearing, older PAW data and coarser k-meshes, the spin–orbit part in its multicollinear form, which we trust less, differed from the projected form's by a median of 21%, and had the other sign for 6."}, "notes": ["With so heavy an element, second variation can be a third off a self-consistent result.", "The anisotropy is for 0 K, and includes the dipolar energy. We haven't tested the orbital moments against measurements.", "The remaining notes are on the crystal's structure and ground state.", "r²SCAN can give a metal moments that are too large, or that the real one lacks, and can choose the wrong order.", "r²SCAN's large moments on Mn made several metals' volumes over 5% too large in our tests."], "caution": "The crystal's structure or ground state is in some doubt; see the notes after the results.", "structure": {"cell": {"a": 2.975, "c": 13.221}, "sites": [["Mn", "2g", 0, 0, 0.3406], ["Mn", "2h", "1/3", "2/3", 0.1669], ["Au", "1a", 0, 0, 0], ["Ga", "1d", "1/3", "2/3", 0.5], ["N", "2i", "2/3", "1/3", 0.2532]], "relaxed_in": "r²SCAN", "starting_structure": "a calculated one from the Open Quantum Materials Database"}, "values": {"anisotropy_constant_MJ_per_m3": 1.94, "anisotropy_energy_meV_per_magnetic_atom": 0.31, "easy_axis": "a", "hard_axis": "c", "direction_is_clear_of_the_k_point_error": true, "orbital_moments_μB": {"spins along a": {"Mn1": 0.0, "Mn2": -0.009, "Au": 0.015, "Ga": -0.001, "N": -0.001}, "spins along [120]": {"Mn1": 0.005, "Mn2": -0.006, "Au": 0.009, "Ga": -0.002, "N": 0.003}}}, "ground_state": {"method": "r²SCAN", "program": "dft", "energy_above_hull_meV_per_atom": 73, "magnetic_order": "antiferromagnetic"}, "notes_on_the_results": {"notes": ["In the calculated order, spins are opposed in 2/3 of the Mn1–Mn2 pairs at 2.87 Å and in 2/3 of the Mn1–Mn1 pairs at 2.97 Å. An element's sites are numbered as they come in the structure. The real crystal's pattern can be another.", "Spin–orbit coupling is added to the collinear state by second variation. In r²SCAN the spin moments within atomic spheres are Mn1 ±3.27, Mn2 ±3.38, Ga ±0.07 μB.", "The easiest direction is a. Spins along [120] cost 0.306 meV per magnetic atom more, and along c, the hardest, 0.318. The barrier between the first two is K = 1.94 MJ/m³, to within about 0.03 from the k-points and how they are summed. The order has less symmetry than the crystal, and this is for the domain whose spins are reversed by the shortest step along [110] and kept by that along a.", "In meV per magnetic atom, the energy along [120] less that along a is made of +0.200 from spin–orbit coupling in second variation with smearing, −0.002 from removing the smearing and +0.108 from the dipolar fields between the atoms (without a sample's shape). Half the change in each element's spin–orbit energy is Mn +0.052, Au +0.148, Ga +0.008, N −0.001. That splits what two elements cause together equally between them, and would add up to the first part if second order were exact.", "Orbital moments are means over a site's atoms, projected on orthogonalised (Löwdin) atomic orbitals, in second variation, and positive where parallel to the atom's spin.", "The dipolar part is summed over the spin density of the run without spin–orbit coupling. It leaves out each atom's field on itself, taking an atom to be all the points that lie nearest to it.", "In its projected form, r²SCAN sees the spin density only along the direction that is being tested, so a tilt of the spins away from that direction has no exchange field. Symmetry lets the spins cant when they lie along some of these directions. The projected form leaves out the energy of that canting, which can exceed the whole anisotropy, and reverse its sign.", "The finest k-mesh has 1,600 points. The directions' energies are summed on it by tetrahedra, which have no smearing but converge more slowly with the k-mesh. The density, the spin and orbital moments and the elements' shares have a Gaussian smearing of 0.1 eV. The PAW data and the cutoff, of 561 eV, are the defaults of the DFT code.", "The remaining notes are on the crystal's structure and ground state.", "In its magnetic order, a distortion strains the crystal by up to 1.4% and shifts atoms by up to 0.08 Å, which is averaged out in the structure that is given."]}, "run_times": {"this_property": ["r²SCAN single point (16 atoms, 200 k-points, spin-polarised): 25 s on 8 vCPUs (Intel Xeon).", "NumPy and SciPy, dipolar sum over the spin density: 3 s on 8 vCPUs (Intel Xeon).", "r²SCAN single point with force-theorem magnetic anisotropy, continued from the converged state (16 atoms, 200 k-points, 1,600-point k-mesh for the non-self-consistent bands, spin-polarised): 6.9 min on 8 vCPUs (Intel Xeon).", "Together these used 59 vCPU-minutes."]}}